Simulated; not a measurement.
{"material": "P-3m1 Ca(OH)₂(0001) on monolayer InSe", "what": "A dielectric film's permittivity, and the inverse capacitance of its ideal interface, calculated in r²SCAN+rVV10", "check_against_measurements": "The interface capacitance from this method failed its check against measurements, so it is only an ideal, abrupt interface's and shouldn't be taken for a real device's. On six measured capacitors it did worse than guessing, being about 60 m²/F too low for two of amorphous Al₂O₃, for which sapphire stood in, and from 7 too low to 9 too high for the others. The permittivities were far better than guessing, but also missed the bars that were set beforehand: the static one through a few crystals with soft modes, and the electronic one narrowly.", "cell": {"method": "Both lattices are from r²SCAN+rVV10 in VASP, and the channel is strained to fit the film. This is the pair's smallest fit, whose faces needn't be those that would grow. The learned potential PET-MAD, with D3's dispersion, relaxed 32 placings and chose the endings and how the two lie, on a thicker channel that was then cut to one layer. r²SCAN+rVV10 in our DFT code then relaxed the stack to 0.01 eV/Å, within any symmetry that it nearly had, and with the channel's furthest plane of atoms held where that potential left it. The DFT runs have no spin. It wasn't searched for unstable modes, and nothing tests whether the two would react.", "film": {"bulk_lattice_lengths_A": [3.573, 3.573, 4.729], "atoms": 100, "thickness_between_outer_atoms_A": 23.2, "plane_at_the_interface_before_relaxing": "4 H"}, "channel": {"bulk_lattice_lengths_A": [4.026, 4.026, 16.891], "atoms": 12, "thickness_between_outer_atoms_A": 5.2, "plane_at_the_interface_before_relaxing": "3 Se", "strain_in_the_plane": "+2.5% and +2.5%"}, "shortest_distance_across": "2.46 Å, from the channel's Se to the film's H"}, "definitions": "The permittivity is along the film's normal. For a film of thickness t, 1/C per area is t/(ε ε₀) plus this one interface's inverse capacitance, and a capacitor's other interface adds its own. t counts from where the film would begin if all its atoms had the density of its middle, and each Å by which that plane is moved into the film adds 11.29/ε m²/F. A negative value only means that the film acts thinner than t. The added oxide thickness is the same quantity in Å of SiO₂. The channel's quantum capacitance is left out, and is a further term in series, which can be far larger. Here t counts from 2.02 Å above the channel's highest atom. Our DFT code's own output counts t from the input's dielectric_boundary, midway between the two sides, so it prints another value.", "with_relaxed_ions": {"method": "r²SCAN+rVV10, on 4×4 k-points with 0.026 eV of Fermi–Dirac smearing. A charged sheet over the film draws in 3×10¹² electrons per cm², and the values come from a straight line through the potential's change in the film. The ions relax in its field, at 0 K, with the film free along its normal and in shear but clamped in its plane. Constant forces cancel those that the first relaxation left.", "program": "Our DFT code (PAW, 500 eV)", "known_error": "The permittivity was a median of 4% from measurements at room temperature, on 39 crystals, but four of the five measured above 30 came out 18 to 110% too high. The inverse capacitance failed its check, and in trials on about 40 stacks a thicker film, a tighter relaxation or an electrode's finer k-mesh moved it by up to 0.8 m²/F, but for one that then fell into another structure.", "errors_from_the_lines_bend_and_any_leak_alone": {"permittivity": 0.003, "inverse_capacitance_m2_per_F": 0.02}, "static_permittivity": 4.3, "inverse_interface_capacitance_m2_per_F": 8.8, "added_oxide_thickness_A": 3.0}, "with_frozen_ions": {"method": "r²SCAN+rVV10, on 4×4 k-points with 0.026 eV of Fermi–Dirac smearing. A charged sheet over the film draws in 3×10¹² electrons per cm², and the values come from a straight line through the potential's change in the film. The ions are frozen.", "program": "Our DFT code (PAW, 500 eV)", "known_error": "The permittivity was 5% too high on average, against 36 measured crystals. This inverse capacitance wasn't compared with measurements. A k-mesh twice as fine moved it by up to 0.3 m²/F on ten electrodes. VASP repeated it within 0.5 on five of the six stacks that had a value in both codes.", "errors_from_the_lines_bend_and_any_leak_alone": {"permittivity": 0.0004, "inverse_capacitance_m2_per_F": 0.008}, "electronic_permittivity": 2.49, "inverse_interface_capacitance_m2_per_F": 9.2, "added_oxide_thickness_A": 3.2}, "bulk_crystal": {"method": "The dielectric response of the film's bulk crystal in r²SCAN+rVV10, along the film's normal, at 0 K and in a fixed cell", "program": "our DFT code", "known_error": "Against measurements, the electronic value was 5% too high on average (41 crystals). The static one was a median of 5% off (43), but up to 60% too high where a mode is soft, and over three times too high in rutile.", "warnings": ["Some of these results are doubtful; see the notes after them."], "pressure_at_this_lattice_GPa": 0.1, "static_permittivity": 4.34, "electronic_permittivity": 2.49, "notes_on_the_results": {"warnings": ["The static dielectric tensor may be off by 0.2% because a polar mode is soft. Rerun with .accuracy('high') and without any SCF tolerance, then compare the two tensors."]}}, "structure": {"about": "As relaxed above. The first 100 atoms are the film's.", "cell_in_the_plane_A": [[7.145, 0.0], [-3.573, 6.188]], "symbols": "H O Ca O H H O Ca O H H O Ca O H H O Ca O H H O Ca O H H O Ca O H H O Ca O H H O Ca O H H O Ca O H H O Ca O H H O Ca O H H O Ca O H H O Ca O H H O Ca O H H O Ca O H H O Ca O H H O Ca O H H O Ca O H H O Ca O H H O Ca O H Se In In Se Se In In Se Se In In Se", "positions_A": "1.79 1.03 36.78; 1.79 1.03 35.82; -3.57 6.19 34.68; 0.00 2.07 33.54; 0.00 2.07 32.58; 1.79 1.03 32.03; 1.79 1.03 31.06; 0.00 0.00 29.92; 0.00 2.07 28.78; 0.00 2.07 27.81; 1.79 1.03 27.27; 1.79 1.03 26.31; 0.00 0.00 25.16; 0.00 2.07 24.02; 0.00 2.06 23.06; 1.79 1.03 22.51; 1.79 1.03 21.55; 0.00 0.00 20.41; 0.00 2.07 19.26; 0.00 2.06 18.30; 1.79 1.03 17.77; 1.79 1.03 16.81; 0.01 0.00 15.66; 0.02 2.06 14.50; 0.04 2.02 13.54; 0.00 4.13 36.78; 0.00 4.13 35.82; -1.78 3.10 34.68; -1.78 5.16 33.54; -1.78 5.16 32.58; 0.00 4.13 32.03; 0.00 4.13 31.06; -1.78 3.10 29.92; -1.78 5.16 28.78; -1.78 5.16 27.81; 0.00 4.13 27.27; 0.00 4.13 26.30; -1.78 3.10 25.16; -1.78 5.16 24.02; -1.78 5.16 23.06; 0.00 4.13 22.51; 0.00 4.13 21.55; -1.78 3.10 20.41; -1.78 5.16 19.26; -1.78 5.16 18.30; -0.03 4.11 17.75; -0.01 4.12 16.78; 5.36 3.10 15.60; -1.78 5.17 14.50; -1.76 5.21 13.54; 5.36 1.03 36.78; 5.36 1.03 35.82; 0.00 6.19 34.68; 3.58 2.07 33.54; 3.58 2.07 32.58; 5.36 1.03 32.03; 5.36 1.03 31.06; 3.58 0.00 29.92; 3.58 2.07 28.78; 3.58 2.07 27.81; 5.36 1.03 27.27; 5.36 1.03 26.30; 3.58 0.00 25.16; 3.58 2.07 24.02; 3.58 2.06 23.06; 5.36 1.03 22.51; 5.36 1.03 21.55; 3.58 0.00 20.41; 3.58 2.07 19.26; 3.57 2.07 18.30; 5.36 1.07 17.75; 5.36 1.05 16.78; 3.57 0.00 15.66; 3.56 2.06 14.50; 3.52 2.06 13.54; 3.58 4.13 36.78; 3.58 4.13 35.82; 1.79 3.10 34.68; 1.79 5.16 33.54; 1.79 5.16 32.58; 3.58 4.13 32.03; 3.58 4.13 31.06; 1.79 3.10 29.92; 1.79 5.16 28.78; 1.79 5.16 27.81; 3.58 4.13 27.27; 3.58 4.13 26.30; 1.79 3.10 25.16; 1.79 5.16 24.02; 1.79 5.16 23.06; 3.58 4.13 22.51; 3.58 4.13 21.55; 1.79 3.10 20.41; 1.79 5.16 19.27; 1.79 5.16 18.30; 3.61 4.11 17.75; 3.59 4.12 16.78; 1.79 3.09 15.66; 1.79 5.16 14.57; 1.79 5.16 13.61; -1.78 3.10 6.00; 0.60 3.09 7.21; 0.58 3.08 10.00; -1.78 3.10 11.25; 1.79 5.16 6.00; -2.97 5.16 7.21; -2.95 5.16 10.00; 1.79 5.16 11.15; 1.79 1.03 6.00; 4.17 1.04 7.21; 4.16 1.06 10.00; 1.79 1.03 11.24"}, "run_times": ["structure search with the learned potential PET-MAD and D3 (124 atoms): 280 s on 16 vCPUs (AMD EPYC).", "r²SCAN+rVV10 relaxation of the stack in our DFT code (112 atoms): 139 s on 16 vCPUs (AMD EPYC).", "r²SCAN+rVV10 gating of the stack with frozen ions in our DFT code (112 atoms): 143 s on 16 vCPUs (AMD EPYC).", "r²SCAN+rVV10 gating of the stack with relaxed ions in our DFT code (112 atoms): 384 s on 16 vCPUs (AMD EPYC).", "r²SCAN+rVV10 dielectric response of the bulk crystal in our DFT code (5 atoms): 19 s on 16 vCPUs (AMD EPYC)."]}